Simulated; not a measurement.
{"title": "Cd dissolved in HfC", "series": ["Cd in conducting carbides, between the sites", "Cd in conducting carbides, on a metal's site", "Cd in conducting carbides, on a non-metal's site", "Guests in HfC, between the sites", "Guests in HfC, on the C site", "Guests in HfC, on the Hf site"], "method": "Plane-wave PAW DFT in our DFT code, in a neutral periodic cell of the ideal crystal, of fixed size, at 0 K, with no zero-point energy or spin–orbit coupling. The learned potentials PET-MAD-S 1.6 and PET-OMat-S 1.0 proposed starting structures, and give none of the values. r²SCAN relaxed them with quicker settings: a 2×2×2 k-mesh, a smearing of 0.2 eV, coarser grids, larger cores for a host's late metals, and plane waves that fade out around 390 eV. r²SCAN's energies are single points at those structures, on a 5×5×5 mesh (interpolated from a coarser one) with that cutoff at 390 eV and a search for lower electronic and magnetic states, and are extrapolated from a smearing of 0.1 eV to none. PBEsol, RPBE and optB86b-vdW gave single points on the coarse mesh, with spin only where r²SCAN has moments and with those structures stretched to each one's own lattice, and take r²SCAN's correction for the mesh.", "definitions": "A solution energy is that of putting one guest atom in the crystal, and is positive where that costs energy. The guest comes from hexagonal close-packed Cd. A removed host atom goes to a reservoir at either of two limits. Each is where the host meets that pure element (hexagonal close-packed Hf; diamond) or, if that comes first, where the other element's vacancies cost nothing. Each method has its own limits, which are named as in r²SCAN. These are outer bounds, which ignore antisites, the host's other compounds and any that the guest would form. A relaxation volume is by how much the defect would swell a free crystal, from the cell's pressure. The strain energy is roughly what that swelling would take off the solution energy, and hasn't been taken off. A route's highest saddle includes the making of any vacancy, and so is its activation energy in equilibrium, along its easiest direction. Routes and sites that aren't listed aren't compared, and may be lower.", "known_errors": "These solution energies haven't been checked against measurements. Interstitials' barriers in compounds haven't been checked against measurements. In compounds, activation energies were on average 51% off the measured ones, and 9 of 10 were too high. That misses our mark for the values. In tests, a final mesh 1.6 times as dense moved 9 solution energies by 0.03 eV on average (0.9% of their size, and 0.06 eV at most). Cells of twice the size moved 15 solution energies by 0.05 eV on average (1.4% of their size, and 0.19 eV at most). VASP in our DFT code's place moved 9 solution energies by 0.01 eV on average (0.3% of their size, and 0.03 eV at most).", "doubts": ["Some of these results are doubtful; see the notes after them."], "host": {"name": "HfC", "structure": "rock salt", "space_group": "Fm-3m (225)", "r²SCAN lattice constants, Å": [4.641, 4.641, 4.641], "r²SCAN bulk modulus, GPa": 245, "supercell": "128 sites, at least 13.13 Å from their images", "formation energy, eV per atom": {"r²SCAN": -1.14, "PBEsol": -1.0, "RPBE": -0.97, "optB86b-vdW": -1.05}, "r²SCAN mean Bader charges, e": {"Hf": 2.07, "C": -2.07}, "r²SCAN chemical potentials, in eV from the pure elements'": {"Hf-rich (where C vacancies cost nothing)": {"Hf": -0.84, "C": -1.44}, "C-rich": {"Hf": -2.28, "C": 0.0}}}, "sites": {"on the Hf site": {"solution energy, eV": {"against pure Hf": {"r²SCAN": 7.3, "PBEsol": 7.31, "RPBE": 7.02, "optB86b-vdW": 7.2}, "Hf-rich (where C vacancies cost nothing)": {"r²SCAN": 6.47, "PBEsol": 6.51, "RPBE": 6.19, "optB86b-vdW": 6.52}, "C-rich": {"r²SCAN": 5.02, "PBEsol": 5.3, "RPBE": 5.07, "optB86b-vdW": 5.1}}, "agreement": "r²SCAN, PBEsol, RPBE and optB86b-vdW put its value against pure Hf from 7.02 to 7.31 eV, a spread of 4% of r²SCAN's value.", "in r²SCAN": {"guest's nearest atoms' distances, Å": {"C": [2.43, 2.43, 2.43, 2.43, 2.43, 2.43]}, "guest's Bader charge, e": 0.87, "guest's Bader volume, Å³": 13.6, "guest's moment, μB": 0.0, "relaxation volume, Å³": 3.8, "those distances in the perfect crystal, Å": {"C": [2.32, 2.32, 2.32, 2.32, 2.32, 2.32]}, "guest's distance from the site, Å": 0.0, "largest move of a host atom, Å": 0.11, "strain energy of the fixed cell, eV": 0.01, "atoms around the guest (x y z from it, Å)": "C 0.00 2.43 0.00; C 0.00 -2.43 0.00; C -2.43 0.00 0.00; C 0.00 0.00 -2.43; C 0.00 0.00 2.43; C 2.43 0.00 0.00; Hf -2.31 -2.31 0.00; Hf -2.31 0.00 -2.31; Hf 0.00 2.31 2.31; Hf 2.31 2.31 0.00; Hf 0.00 -2.31 -2.31; Hf 0.00 2.31 -2.31; Hf -2.31 2.31 0.00; Hf 2.31 0.00 2.31; Hf -2.31 0.00 2.31; Hf 2.31 -2.31 0.00; Hf 0.00 -2.31 2.31; Hf 2.31 0.00 -2.31"}}, "on the C site": {"solution energy, eV": {"against pure C": {"r²SCAN": 6.15, "PBEsol": 5.75, "RPBE": 5.9, "optB86b-vdW": 5.86}, "Hf-rich (where C vacancies cost nothing)": {"r²SCAN": 4.7, "PBEsol": 4.54, "RPBE": 4.78, "optB86b-vdW": 4.44}, "C-rich": {"r²SCAN": 6.15, "PBEsol": 5.75, "RPBE": 5.9, "optB86b-vdW": 5.86}}, "agreement": "r²SCAN, PBEsol, RPBE and optB86b-vdW put its value against pure C from 5.75 to 6.15 eV, a spread of 7% of r²SCAN's value.", "in r²SCAN": {"guest's nearest atoms' distances, Å": {"Hf": [2.59, 2.59, 2.59, 2.59, 2.59, 2.59], "C": [3.28, 3.28, 3.28, 3.28, 3.28, 3.28, 3.28, 3.28, 3.28, 3.28, 3.28, 3.28]}, "guest's Bader charge, e": -0.53, "guest's Bader volume, Å³": 18.2, "guest's moment, μB": 0.0, "relaxation volume, Å³": 17.2, "those distances in the perfect crystal, Å": {"Hf": [2.32, 2.32, 2.32, 2.32, 2.32, 2.32]}, "guest's distance from the site, Å": 0.0, "largest move of a host atom, Å": 0.27, "strain energy of the fixed cell, eV": 0.14, "atoms around the guest (x y z from it, Å)": "Hf -2.59 0.00 0.00; Hf 0.00 -2.59 0.00; Hf 0.00 0.00 -2.59; Hf 0.00 2.59 0.00; Hf 0.00 0.00 2.59; Hf 2.59 0.00 0.00; C -2.32 0.00 -2.32; C -2.32 -2.32 0.00; C 0.00 -2.32 -2.32; C 0.00 2.32 2.32; C 2.32 2.32 0.00; C 2.32 0.00 2.32; C -2.32 0.00 2.32; C -2.32 2.32 0.00; C 0.00 -2.32 2.32; C 2.32 0.00 -2.32; C 2.32 -2.32 0.00; C 0.00 2.32 -2.32"}}, "added, as an interstitial": {"solution energy, eV": {"r²SCAN": 9.39, "PBEsol": 8.91, "RPBE": 9.04, "optB86b-vdW": 9.14}, "agreement": "r²SCAN, PBEsol, RPBE and optB86b-vdW put it from 8.91 to 9.39 eV, a spread of 5% of r²SCAN's value.", "in r²SCAN": {"form": "The guest is on a site of C, 0.14 Å from its centre. Empty or shared site: C (3.1 Å from the guest). An atom of C (2.5 Å from the guest) lies off the sites, 1.27 Å from an atom of C. An atom of C (3.5 Å from the guest) lies off the sites, 1.27 Å from an atom of C.", "guest's nearest atoms' distances, Å": {"C": [2.47, 3.21], "Hf": [2.58, 2.6, 2.6, 2.61, 2.64, 2.66]}, "guest's Bader charge, e": -0.43, "guest's Bader volume, Å³": 17.7, "guest's moment, μB": 0.0, "relaxation volume, Å³": 28.0, "atoms around the guest (x y z from it, Å)": "C 0.00 1.97 1.50; Hf 0.00 -0.18 2.58; Hf -2.59 -0.11 -0.11; Hf 2.59 -0.11 -0.11; Hf 0.00 2.57 -0.44; Hf 0.00 -2.64 -0.10; Hf 0.00 -0.10 -2.66; C 2.31 -0.09 2.23; C -2.31 -0.09 2.23; C 2.33 2.23 -0.14; C -2.33 2.23 -0.13; C 0.00 -2.42 2.25; C -2.32 -2.41 -0.09; C -2.32 -0.10 -2.42; C 2.33 -2.42 -0.09; C 2.33 -0.10 -2.42; C 0.00 2.21 -2.56; C 0.00 -2.41 -2.40", "strain energy of the fixed cell, eV": 0.37}}}, "compared": {"Hf-rich (where C vacancies cost nothing)": {"lowest of these sites": {"r²SCAN": "C site", "PBEsol": "C site", "RPBE": "C site", "optB86b-vdW": "C site"}, "each route's highest saddle over the guest on its lowest site, or in a pair with a vacancy where that lies lower, eV": {"as an interstitial": {"r²SCAN": 7.56, "PBEsol": 7.78, "RPBE": 7.31, "optB86b-vdW": 7.8}, "by Hf vacancies": {"r²SCAN": 12.2, "PBEsol": 11.79, "RPBE": 10.58, "optB86b-vdW": 12.34}, "by C vacancies": {"r²SCAN": 3.88, "PBEsol": 3.7, "RPBE": 3.57, "optB86b-vdW": 3.79}}, "such a pair's depth under the lowest site, with its vacancy paid for and with no clusters, eV": {"on C sites": {"r²SCAN": 0.15, "PBEsol": 0.15, "RPBE": 0.15, "optB86b-vdW": 0.15}}, "lowest of these routes": {"r²SCAN": "by C vacancies", "PBEsol": "by C vacancies", "RPBE": "by C vacancies", "optB86b-vdW": "by C vacancies"}}, "C-rich": {"lowest of these sites": {"r²SCAN": "Hf site", "PBEsol": "Hf site", "RPBE": "Hf site", "optB86b-vdW": "Hf site"}, "each route's highest saddle over the guest on its lowest site, eV": {"as an interstitial": {"r²SCAN": 7.09, "PBEsol": 6.86, "RPBE": 6.87, "optB86b-vdW": 6.99}, "by Hf vacancies": {"r²SCAN": 8.85, "PBEsol": 8.44, "RPBE": 7.9, "optB86b-vdW": 8.7}, "by C vacancies": {"r²SCAN": 6.3, "PBEsol": 5.22, "RPBE": 5.37, "optB86b-vdW": 5.81}}, "lowest of these routes": {"r²SCAN": "by C vacancies", "PBEsol": "by C vacancies", "RPBE": "by C vacancies", "optB86b-vdW": "by C vacancies"}}}, "notes_on_the_results": {"doubts": ["The route by Hf vacancies has doubts, which its own record lists."]}, "run_times": ["r²SCAN relaxation of the perfect supercell, in our DFT code (128 atoms): 133 s on 16 vCPUs (AMD EPYC).", "r²SCAN single points at the full cutoff, on the fine mesh with a search for lower electronic states, and on the coarse mesh, in our DFT code (128 atoms): 695 s on 32 vCPUs (AMD EPYC).", "single points in PBEsol, RPBE, optB86b-vdW, in our DFT code (128 atoms): 339 s on 8 vCPUs (AMD EPYC).", "relaxations of a reference crystal or molecule in each functional, in our DFT code, 8 runs (2 to 8 atoms): 4 to 20 s each on 8 vCPUs (AMD EPYC, AMD EPYC 9755, Intel Xeon 6975P-C).", "a search for single sites' forms with the learned potential PET-OMat-S 1.0, which only proposes structures, 2 runs (128 atoms): 70 to 85 s each on 4 vCPUs (AMD EPYC).", "r²SCAN relaxations of one site, in our DFT code, 2 runs (128 atoms): 157 to 171 s each on 8 vCPUs (AMD EPYC 9755).", "r²SCAN single points at the full cutoff, on the fine mesh with a search for lower electronic states, and on the coarse mesh, in our DFT code, 6 runs (128 to 129 atoms): 35 to 40 s each on one H100.", "single points in PBEsol, RPBE, optB86b-vdW, in our DFT code, 3 runs (128 to 129 atoms): 11 to 26 s each on one H100.", "a search for forms and paths with the learned potential PET-OMat-S 1.0, which only proposes structures (129 atoms): 699 s on 8 vCPUs (Intel Xeon).", "a stretch of the search for the lowest path, which is many r²SCAN relaxations and elastic bands, in our DFT code (129 atoms): 145 s on one H100."]}